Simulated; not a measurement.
{"formula": "Sr2NiIr3Si4", "space_group": "P-4m2", "property": "plasma frequency and Fermi velocity", "method": {"name": "r²SCAN", "program": "The DFT code and BoltzTraP2 26.3.1", "known_error": "In our tests on 28 metals, its plasma frequencies missed the measured ones by 13% in the median and were mostly too high, most of all in the magnets Fe and FeSn, at 1.7 and 2.6 times the measured."}, "notes": ["BoltzTraP2 interpolated the bands from 720 irreducible k-points. The sums over the Fermi surface are at 300 K, without spin–orbit coupling. The plasma frequency is Drude's, unscreened. All electrons are taken to have one mean free path λ, which isn't calculated. Correlations that make electrons heavier are left out.", "These are the figures of the magnetic order that is given, and can change much with that order."], "caution": "The crystal's structure or ground state is in some doubt; see the notes after the results.", "values": {"plasma_frequency_eV": 4.11, "rms_fermi_velocity_1e5_m_per_s": 4.51, "resistivity_times_mean_free_path_1e-16_ohm_m2": 14.3, "lowest_plasma_frequency_eV": 2.17, "highest_plasma_frequency_eV": 4.79, "resistivity_times_mean_free_path_along_best_axis_1e-16_ohm_m2": 10.6, "resistivity_times_mean_free_path_along_worst_axis_1e-16_ohm_m2": 47.3, "spin_polarisation_of_current_percent": 6}, "structure": {"cell": {"a": 4.163, "c": 10.031}, "sites": [["Sr", "2g", 0, 0.5, 0.2494], ["Ni", "1a", 0, 0, 0], ["Ir", "1b", 0.5, 0.5, 0], ["Ir", "2g", 0, 0.5, 0.6255], ["Si", "1c", 0.5, 0.5, 0.5], ["Si", "1d", 0, 0, 0.5], ["Si", "2g", 0, 0.5, 0.8801]], "relaxed_in": "r²SCAN", "starting_structure": "a calculated one from the Alexandria database"}, "ground_state": {"method": "r²SCAN", "program": "dft", "energy_above_hull_meV_per_atom": 99, "magnetic_order": "ferromagnetic", "kind_of_order_is_decided_in_this_method": false}, "notes_on_the_results": {"notes": ["The plasma frequency is 4.79 eV in the ab plane and 2.17 along c, with a root mean square of 4.11.", "The resistivity times λ is 10.6 × 10⁻¹⁶ Ω m² in the ab plane and 47.3 along c, with a harmonic mean of 14.3.", "The mean plasma frequency is 2.98 eV for the majority spin and 2.82 eV for the minority spin, which add in squares. In these sums the two spins have 0.29 and 0.26 states per eV and atom, with root-mean-square velocities of 4.54 and 4.49 × 10⁵ m/s. With one relaxation time, the current's spin polarisation is 6%, in favour of the majority spin.", "The remaining notes are on the crystal's structure and ground state.", "The magnetic order is undecided, since the lowest states are too close to rank with confidence. DFT often gives a metal weak moments that the real one lacks, so this one's may not be real."]}, "run_times": {"this_property": ["r²SCAN single point with band energies, 8 runs (10 atoms, 576 k-points, spin-polarised): from 22 s (bands at 56 k-points) to 58 s (bands at 320 k-points) on 16 vCPUs (AMD EPYC), summing to 5.4 min.", "BoltzTraP2, band interpolation and Boltzmann transport, 4 runs (10 atoms): from 7 s (16 bands, 56 irreducible k-points) to 12 s (17 bands, 720 irreducible k-points) on 4 vCPUs (AMD EPYC), summing to 34 s.", "Together these used 88 vCPU-minutes."]}}